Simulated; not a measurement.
{"formula": "Rb2TlTaO4", "space_group": "I-4", "property": "orbital make-up of the electronic states", "method": {"name": "r²SCAN, with Löwdin's projections of the states", "program": "our DFT code", "known_error": "In our tests on 61 crystals, our DFT code and VASP agreed within 0.05 eV on a centre and 1 point on a share nine times in ten, but another choice of orbitals often changes a share by 10 to 60% of itself, and typically moves a centre by 0.1 eV, or by 0.3 for an early metal's d and 0.7 for a metal's p."}, "notes": ["Our DFT code projects the states on free atoms' orbitals, made orthogonal by Löwdin's method, and our own script averages over energy, so counts and shares are approximate.", "A shell's centre is the mean energy of the middle 80% of its filled states, over all its element's atoms, and its marks are the means around their 10% and 90% points. Its count includes its share of the bonds, so a formally empty shell has one too.", "What a shell has below the lowest energy that is counted, as in the 2s bands of N, O and F, is left out, so its count can be short.", "Energies are from the valence-band top, and states are counted down to −12 eV, or −17 for Rb 4p and Tl 6s. A shell may have gaps between its marks, so its centre is a mean and needn't be a level. Weight in a distant band can pull a mark far out, and the centre too.", "The shares of the highest filled and the lowest empty state are means over any states that are degenerate with them. Those within 0.3 eV can differ, since a flatter band nearby can outweigh that state.", "The rest of the states lies in shells that aren't named, such as most elements' outer s, or in no orbital, as between the atoms. Most metals' empty p shells aren't projected on, so their neighbours' counts and shares take in part of that weight.", "These states are calculated without spin–orbit coupling, which would split Rb 4p, Ta 5d and Tl 6p.", "The remaining notes are on the crystal's structure and ground state.", "In a wide-gap oxide of Ti, V, Nb, Ta, Mo or W, the gap in r²SCAN is typically 0 to 15% below the measured edge of absorption, by our tests.", "With spin–orbit coupling a gap in r²SCAN is usually too narrow, so it needn't be nearer the real one than the gap without."], "structure": {"cell": {"a": 6.815, "c": 7.648}, "sites": [["Rb", "2a", 0, 0, 0], ["Rb", "2c", 0, 0.5, 0.25], ["Tl", "2b", 0, 0, 0.5], ["Ta", "2d", 0, 0.5, 0.75], ["O", "8g", 0.1521, 0.3364, 0.6106]], "relaxed_in": "r²SCAN", "starting_structure": "a calculated one from the Alexandria database"}, "values": {"filled_shells": {"Rb 4p": {"electrons_per_atom": 6.0, "centre_eV": -9.99, "lower_mark_eV": -10.5, "upper_mark_eV": -9.5}, "Tl 6s": {"electrons_per_atom": 1.8, "centre_eV": -3.34, "lower_mark_eV": -4.8, "upper_mark_eV": -0.1}, "Tl 6p": {"electrons_per_atom": 0.6, "centre_eV": -2.48, "lower_mark_eV": -5.9, "upper_mark_eV": -1.2}, "Ta 5d": {"electrons_per_atom": 2.6, "centre_eV": -2.89, "lower_mark_eV": -3.7, "upper_mark_eV": -2.3}, "O 2p": {"electrons_per_atom": 5.0, "centre_eV": -1.92, "lower_mark_eV": -3.2, "upper_mark_eV": -0.7}}, "shares_within_0.3_eV_of_the_valence_band_top_percent": {"O 2p": 66, "Tl 6s": 23, "Ta 5d": 3, "the rest": 8}, "shares_within_0.3_eV_of_the_conduction_band_bottom_percent": {"Tl 6p": 70, "O 2p": 5, "Ta 5d": 3, "Tl 6s": 1, "the rest": 22}, "shares_of_the_highest_filled_state_percent": {"O 2p": 65, "Tl 6s": 28, "Ta 5d": 3, "the rest": 5}, "shares_of_the_lowest_empty_state_percent": {"Tl 6p": 70, "O 2p": 3, "Ta 5d": 3, "Tl 6s": 1, "the rest": 22}}, "ground_state": {"method": "r²SCAN", "program": "our DFT code", "energy_above_hull_meV_per_atom": 71, "magnetic_order": "none"}, "notes_on_the_results": {"notes": ["The highest energy at which Rb 4p holds most of the states is −9.47 eV, and the next band begins 4.45 eV above that."]}, "run_times": {"this_property": ["Our DFT code, r²SCAN single point with density of states (8 atoms, 5×5×5 k-mesh, 12×12×12 k-mesh for the density of states): 12 s on 16 vCPUs (AMD EPYC)."]}}